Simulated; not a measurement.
{"formula": "HgCd3S4", "space_group": "P-43m", "property": "Raman spectrum", "method": {"name": "harmonic modes at Γ, from force constants by displacements in r²SCAN+rVV10, and Born charges and Raman tensors by perturbation theory in r²SCAN, with Placzek's formula for a powder's areas at 532 nm and 300 K, off resonance", "program": "The DFT code, with our own scripts for the modes, their symmetries and their areas", "known_error": "In our tests on 40 insulators, half of 110 measured Raman lines were met within 1.4%, and nine in ten within 7%; the line of largest area was the one that is measured strongest in 8 of 10 crystals (whose spectra we took from memory), and no efficiency was set against a measured one."}, "notes": ["Strongest means of largest area. Widths aren't calculated, and a narrow line may stand taller.", "Polar modes are given at their transverse frequencies, with only the Raman area that is scattered within about 15 cm⁻¹ of those. Their longitudinal and oblique waves scatter at other frequencies, and are left out of the lines, the total and the shares.", "Stability away from Γ wasn't calculated.", "The values leave out spin–orbit coupling.", "The remaining notes are on the crystal's structure and ground state.", "Without spin–orbit coupling, a narrow gap in r²SCAN+rVV10 of a compound of Sb, Te, Hg or Tl can be too wide as well as too narrow."], "caution": "Some of these results are doubtful; see the notes after them.", "structure": {"cell": {"a": 5.861}, "sites": [["Hg", "1a", 0, 0, 0], ["Cd", "3c", 0, 0.5, 0.5], ["S", "4e", 0.2518, 0.2518, 0.2518]], "relaxed_in": "r²SCAN+rVV10", "starting_structure": "a calculated one from the Alexandria database"}, "values": {"lines_allowed_by_symmetry": 6, "strongest_line_cm-1": 218, "strongest_line_percent_of_area": 66, "strongest_line_efficiency_1e-9_per_cm_per_sr": 420, "total_efficiency_1e-9_per_cm_per_sr": 640, "lines": [{"frequency_cm-1": 31, "symmetry": "T2", "area_percent_of_strongest": null, "kinetic_energy_and_motion": "Hg 50%, Cd 40%"}, {"frequency_cm-1": 137, "symmetry": "T2", "area_percent_of_strongest": 3, "kinetic_energy_and_motion": "Cd 81%, Hg 16%"}, {"frequency_cm-1": 218, "symmetry": "T2", "area_percent_of_strongest": 100, "kinetic_energy_and_motion": "S 80%, Cd 18%; stretches Cd–S and Hg–S"}, {"frequency_cm-1": 270, "symmetry": "T2", "area_percent_of_strongest": 23, "kinetic_energy_and_motion": "S 88%; stretches Cd–S"}, {"frequency_cm-1": 284, "symmetry": "A1", "area_percent_of_strongest": 24, "kinetic_energy_and_motion": "S 100%; stretches Hg–S"}, {"frequency_cm-1": 290, "symmetry": "E", "area_percent_of_strongest": "<1", "kinetic_energy_and_motion": "S 100%; stretches Cd–S"}], "optical_modes_by_where_symmetry_allows_them": {"Raman": "A1 + E", "Raman and infrared": "4T2", "neither Raman nor infrared": "2T1"}, "mean_electronic_permittivity": 6.26}, "ground_state": {"method": "r²SCAN+rVV10", "program": "dft", "energy_above_hull_meV_per_atom": 15, "magnetic_order": "none"}, "notes_on_the_results": {"notes": ["Its lines under 50 cm⁻¹ aren't counted among the strongest, in the shares or in the efficiencies. They lie close to the laser's own line, and their areas go nearly as the inverse square of an unsure frequency. As calculated, and in percent of the strongest line above 50 cm⁻¹, the area is 281 at 31 cm⁻¹.", "With a least direct gap of only 1.03 eV in r²SCAN+rVV10, the Raman strengths are rough, and in our test a gap of 1.2 eV gave ZnO the wrong strongest line. They grow fast as a gap narrows, so any error in the gap shows in them, and a laser of 2.33 eV that is near the real gap, or above it, gives other strengths, by resonance."]}, "run_times": {"this_property": ["r²SCAN+rVV10 finite-difference Γ-point phonons with their ground state (8 atoms, 108 k-points): 24 s on 16 vCPUs (AMD EPYC).", "r²SCAN DFPT permittivity and Born charges with their ground state (8 atoms, 108 k-points, 500-point k-mesh for the density and further k-points of its own for the field's response): 65 s on 4 vCPUs (AMD EPYC).", "r²SCAN DFPT Raman tensors and χ⁽²⁾ with their ground state (8 atoms, 4×4×4 k-mesh, 8×8×8 k-mesh for the density and further k-points of its own for the field's response): 2.1 min on 16 vCPUs (AMD EPYC).", "Together these used 45 vCPU-minutes."]}}